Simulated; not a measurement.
{"formula": "K2TlSnCl5", "space_group": "Cmc2_1", "property": "Bader charges", "method": {"name": "r²SCAN+rVV10, with Bader's analysis of the density", "program": "our DFT code", "known_error": "In our tests on over 100 crystals, our DFT code's and VASP's mean charges of an element differed by 0.01 e in the median, and by about 0.3 e at most, in perchlorates, where our DFT code's match a calculation with all the electrons."}, "notes": ["Sites are numbered by element in the order of the structure's list, and are given only where an element's atoms differ by 0.05 e or more.", "A Bader charge is not an oxidation state: in a salt it's usually smaller, and in an alloy it also counts how the atoms share the space.", "Our own script averages the atoms' charges, and gives any maximum of the density on a bond between two like atoms of a non-metal or metalloid to those atoms.", "The values leave out spin–orbit coupling.", "The remaining notes are on the crystal's structure and ground state.", "Without spin–orbit coupling, the gap in r²SCAN+rVV10 of a halide of Tl or Pb is typically about 10% too narrow.", "With spin–orbit coupling a gap in r²SCAN+rVV10 is usually too narrow, so it needn't be nearer the real one than the gap without."], "caution": "The crystal's structure or ground state is in some doubt; see the notes after the results.", "structure": {"cell": {"a": 5.231, "b": 17.493, "c": 11.444}, "sites": [["K", "4a", 0, 0.1118, 0], ["K", "4a", 0, 0.1388, 0.3757], ["Tl", "4a", 0, 0.2152, 0.676], ["Sn", "4a", 0, 0.4555, 0.2222], ["Cl", "4a", 0, 0.0148, 0.7331], ["Cl", "4a", 0, 0.2891, 0.0168], ["Cl", "4a", 0, 0.3187, 0.346], ["Cl", "4a", 0, 0.3788, 0.6823], ["Cl", "4a", 0, 0.4927, 0.9324]], "relaxed_in": "r²SCAN+rVV10", "starting_structure": "a calculated one from the Alexandria database"}, "values": {"mean_charges_e": {"K": 0.88, "Tl": 0.7, "Sn": 1.31, "Cl": -0.75}, "charges_of_unlike_sites_e": {"Cl1": -0.74, "Cl2": -0.79, "Cl3": -0.75, "Cl4": -0.76, "Cl5": -0.73}, "mean_basin_volumes_Å3": {"K": 22.1, "Tl": 32.0, "Sn": 22.5, "Cl": 32.3}}, "ground_state": {"method": "r²SCAN+rVV10", "program": "our DFT code", "energy_above_hull_meV_per_atom": 58, "magnetic_order": "none"}, "notes_on_the_results": {"notes": ["The remaining notes are on the crystal's structure and ground state.", "The crystal's relaxation moved far from the starting structure."]}, "run_times": {"this_property": ["Our DFT code, r²SCAN+rVV10 single point with Bader charges (18 atoms, 96 k-points): 30 s on 16 vCPUs (Intel Xeon)."]}}